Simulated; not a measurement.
{"formula": "BiMgAtO6", "space_group": "P312", "property": "refractive index and optical absorption", "method": {"name": "r²SCAN by independent particles, moved to HSE06's gap, without excitons, local fields, phonons or spin–orbit coupling", "program": "dft", "known_error": "In our tests on 54 crystals with direct gaps over 1.2 eV, it missed the refractive index measured below the gap by 3% on average, while Abbe numbers were about a quarter too high, and absorption near the edge was often only half the measured."}, "notes": ["The onsets share the error of HSE06's gap. In our tests on 56 compounds of Tl, Pb or Bi, HSE06 without spin–orbit coupling missed the measured gap by 0.5 eV on average, and was usually too wide.", "Coordinates of k are in the reciprocal axes of the conventional cell.", "The remaining notes are on the crystal's structure and ground state.", "Nearly all the compounds of At from which the hull is built are copies of like elements' compounds, so a missing competing phase is likelier than usual.", "Spin–orbit coupling, left out unless a result names it, is strong in At. In our r²SCAN tests it raised four astatides' formation energies by 0.2 eV per At atom, lowered KAtF₄'s by as much, and narrowed the astatides' gaps by up to 0.9 eV.", "With spin–orbit coupling a gap in r²SCAN is usually too narrow, so it needn't be nearer the real one than the gap without."], "caution": "Some of these results are doubtful; see the notes after them.", "structure": {"cell": {"a": 5.347, "c": 4.964}, "sites": [["Bi", "1a", 0, 0, 0], ["Mg", "1d", "1/3", "2/3", 0.5], ["At", "1f", "2/3", "1/3", 0.5], ["O", "6l", 0.3668, 0.011, 0.7234]], "relaxed_in": "r²SCAN", "starting_structure": "a guess, made by putting other elements into another crystal's structure, with its cell estimated from like compounds, by learned potentials and a fit to DFT's volumes"}, "values": {"refractive_index_at_long_wavelengths": 2.5, "electronic_permittivity": 6.25, "refractive_index_at_589_nm": 2.39, "refractive_index_at_589_nm_by_polarisation": {"across c": 2.5, "along c": 2.25}, "birefringence_at_long_wavelengths": 0.029, "birefringence_at_589_nm": 0.246, "abbe_number": null, "onset_of_direct_absorption_at_1_per_μm_eV": 1.22, "onset_above_band_gap_eV": 0.07, "onset_of_direct_absorption_at_10_per_μm_eV": 1.76, "direct_absorption_at_589_nm_per_μm": 23, "efficiency_of_an_ideal_solar_cell_0.5_μm_thick_by_direct_absorption_percent": 30.3}, "ground_state": {"method": "r²SCAN", "program": "dft", "energy_above_hull_meV_per_atom": 99, "magnetic_order": "none"}, "notes_on_the_results": {"notes": ["Every transition is moved up by 0.61 eV, which makes the least direct gap 1.21 eV, as in HSE06. The band gap in HSE06 is 1.15 eV, and without phonons nothing is absorbed between the two.", "The transition across r²SCAN's least direct gap, at a point near k = (0.66, −0.33, 0.21), is weak: its Kane energy 2|p|²/m is 0.42 eV, as a mean over polarisations (0.63 across c and 0.00 along c). No transition at that point up to 3.0 eV higher has a mean Kane energy of 1 eV.", "Some polarisation reaches 1 per μm at 1.21 eV, and at 1.49 eV all of them do, a spread of 0.28 eV. By axis, it is first reached at 1.21 eV across c and 1.49 eV along c.", "Up to 8 eV, the mean ε₂, smoothed by 0.1 eV, has peaks of 5.3 at 2.0 eV, 3.1 at 3.5 eV and 4.8 at 5.8 eV.", "Light of 589 nm lies above the direct gap, so the index there is the real part of a complex one, which we haven't tested and which can change fast with the wavelength. The mean index doesn't rise from 656 nm to 486, where it is 2.99 and 2.09, so it has no Abbe number.", "Sunlight (AM1.5G) offers 42.3 mA/cm² above the band gap of 1.15 eV, of which a film 500 nm thick on a mirror, with no reflection at its front, absorbs 38.5 by direct transitions. With only the radiative loss of a perfect absorber with that gap, a film's efficiency would be 30.3%. That is as uncertain as the absorption near the edge.", "The shift exceeds the gap that it corrects, so the strength of the absorption near the edge is uncertain. If p, d or f levels of Bi and At form a band edge, spin–orbit coupling mixes them, which can brighten a weak or forbidden transition, though not one that parity forbids, and can shrink the spread between polarisations.", "Spin–orbit coupling, which is left out, narrows the least direct gap by 0.22 eV, and may move the onsets by as much.", "The remaining notes are on the crystal's structure and ground state.", "At its size, the gap in r²SCAN is typically 20 to 40% too narrow, by our tests, and can be under half the real one."]}, "run_times": {"this_property": ["HSE06 single point with band energies (9 atoms, 150 k-points, bands at 5 k-points): 92 s on 16 vCPUs (Intel Xeon).", "r²SCAN single point with independent-particle optics, 2 runs (9 atoms, 7×7×7 k-mesh): 24 s (1 k-point for the optics, 13 empty bands) and 7.2 min (28 empty bands, k·p interpolation between the k-points) on 4 vCPUs (Intel Xeon).", "Together these used 55 vCPU-minutes."]}}